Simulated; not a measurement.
{"formula": "PuFeH4", "space_group": "Cmcm", "property": "relaxed structure and formation energy", "method": {"name": "r²SCAN", "program": "dft", "known_error": "On compounds of Pa to Cm in our tests, with or without rVV10, it missed over 50 measured formation enthalpies by 0.07 to 0.08 eV per atom and 147 volumes by 2.2% on average."}, "notes": ["A learned potential took the relaxation's first steps, and DFT finished it. No distortion of lower symmetry was looked for, except any that an order of spins or orbitals brings, so the crystal may be unstable against one.", "The values with spin–orbit coupling rest on a further run, with no atom moved and the spins started along c. All the others leave it out. With Pa to Cm we haven't tested the coupling's effect on the formation energy against measurement, and it can differ much between functionals and between programs.", "The hull is built from a list of measured and predicted phases of these elements, in the same method. Most of those were relaxed by a learned potential and then loosely by DFT, which in a few left the potential's cell as it was.", "In our tests the cohesive energies of 22 transition metals missed by 0.4 eV per atom on average, and a compound carries its elements' errors in proportion.", "In our tests the cohesive energies of Th to Cm missed by up to 1 eV per atom.", "The density takes Pu's mass number as 244.", "The formation energy leaves out zero-point energy, which matters with so much hydrogen.", "A label such as H1 counts that element's sites, in the structure's order.", "Our list of phases has no other structure of this formula, so none was compared.", "A partly filled 5f shell has several states in r²SCAN, and a calculation can end in one that is up to 0.1 eV per atom above the lowest, with another gap and another ranking of the magnetic orders. In our tests, r²SCAN's volumes for metals with moments on plutonium ran from 6% too small to 10% too large.", "The moments on plutonium are the spins alone, without the orbital moment, which opposes the spin and is usually as large or larger. The real moments on plutonium, and their order, may be quite different, and in many such metals they vanish. With five 5f electrons plutonium's real moment is about 1 μB at most, and with six it is zero, so a larger spin here doesn't mean a larger real moment.", "Plutonium has no stable isotope, so this crystal is radioactive.", "r²SCAN can give a metal moments that are too large, or that the real one lacks, and can choose the wrong order.", "r²SCAN puts the magnetic metals Cr, Fe and Co too low in energy beside many of their compounds, so this crystal's energy above the hull may be too high."], "caution": "Some of these results are doubtful; see the notes after them.", "structure": {"cell": {"a": 3.771, "b": 11.729, "c": 4.816}, "sites": [["Pu", "4c", 0, 0.3667, 0.25], ["Fe", "4c", 0, 0.0995, 0.25], ["H", "4a", 0, 0, 0], ["H", "4c", 0, 0.5812, 0.25], ["H", "8f", 0, 0.1934, -0.0073]], "relaxed_in": "r²SCAN", "before_relaxation": {"source": "a calculated one from the Alexandria database", "left_out_as_compressed": true, "compared_with": "the relaxed cell, which is over 3% larger"}}, "values": {"formation_energy_eV_per_atom": -0.334, "energy_above_hull_meV_per_atom": 60, "cohesive_energy_eV_per_atom": 3.21, "band_gap_eV": 0.0, "states_at_fermi_level_per_eV_per_atom": 0.09, "unenhanced_sommerfeld_coefficient_mJ_per_K2_per_mol_of_atoms": 0.21, "density_g_per_cm3": 9.48, "volume_Å3_per_atom": 8.87, "magnetic_order": "antiferromagnetic", "kind_of_order_is_decided_in_this_method": true, "net_moment_μB_per_formula_unit": 0.0, "formation_energy_with_spin_orbit_eV_per_atom": -0.325, "band_gap_with_spin_orbit_eV": 0.0, "states_at_fermi_level_with_spin_orbit_per_eV_per_atom": 0.09, "dimensions_of_bonding": 3, "is_polar": false, "nearest_neighbours_Å": {"Fe–H": 1.66, "Pu–H": 2.33}, "neighbours": {"Pu": "13 H at 2.33 to 2.73 Å and 5 Fe (4 at 3.08 and 1 at 3.13 Å)", "Fe": "6 H (2 at 1.66, 2 at 1.68 and 2 at 1.90 Å) and 5 Pu (4 at 3.08 and 1 at 3.13 Å) [FeH₆ octahedron, uneven bonds, angles 85 to 97°]", "H1": "2 Fe at 1.68 Å (180° apart) and 4 Pu at 2.73 Å", "H2": "2 Fe at 1.90 Å (167° apart) and 3 Pu (2 at 2.48 and 1 at 2.51 Å)", "H3": "1 Fe at 1.66 Å and 3 Pu (2 at 2.33 and 1 at 2.38 Å)"}, "shortest_distances_of_other_pairs_Å": {"Fe–Fe": 3.35, "Pu–Pu": 3.77}, "lowest_mixture_of_other_formulas": [{"formula": "PuH3", "space_group": "P6_3/mmc", "share_of_atoms": 0.667, "formation_energy_eV_per_atom": -0.592, "structure_is_from": "the Materials Project"}, {"formula": "Fe", "share_of_atoms": 0.167}, {"formula": "H2", "share_of_atoms": 0.167}], "energy_above_that_mixture_meV_per_atom": 60}, "notes_on_the_results": {"notes": ["The states at the Fermi level are averaged over about 0.1 eV. Its bands overlap so little that this average may be what gives it most of them, so they and the Sommerfeld coefficient are only rough.", "Through its 13 H, Pu shares faces with 4 Pu and 6 Fe, edges with 4 Pu and 1 Fe, and corners with 6 Pu. Through its 6 H, Fe shares faces with 6 Pu, an edge with 1 Pu, and corners with 4 Fe (Fe–H–Fe 167 to 180°).", "The formation energy is relative to distorted δ-Pu (not its usual form, antiferromagnetic in r²SCAN, unlike the real metal), ferromagnetic bcc Fe and H₂ molecules.", "In its magnetic order, a distortion shifts atoms by up to 0.06 Å, which is averaged out in the structure that is given. Before that averaging, Fe has 6 H at 1.66 to 1.93 Å; Pu has 13 H at 2.30 to 2.74 Å.", "It has no gap, as the valence and conduction bands overlap, by at least 0.03 eV. DFT can miss strong correlation in the 5f bands of plutonium, so the real states at the Fermi level may be quite different.", "With spin–orbit coupling any gap is at most 0.02 eV.", "Its bands, in r²SCAN, touch or overlap only slightly, and that functional can close a real gap."]}, "run_times": {"relaxation_and_ground_state": ["The learned potential PET-OMat, first guess at the structure, which DFT may not use (12 atoms): 11 s on 4 vCPUs (AMD EPYC).", "r²SCAN single point, 2 runs (12 atoms, spin-polarised): 28 s (96 k-points) and 29 s (120 k-points) on 4 vCPUs (Intel Xeon).", "r²SCAN single point, 40 runs (spin-polarised): from 8 s (12 atoms, 384 k-points, light settings) to 3.0 min (24 atoms, 288 k-points, light settings) on 16 vCPUs, summing to 31 min.", "r²SCAN relaxation, 8 runs (spin-polarised): from 92 s (12 atoms, 420 k-points, 9 steps) to 6.6 min (24 atoms, 192 k-points, 10 steps) on 16 vCPUs (Intel Xeon), summing to 30 min.", "r²SCAN single point with band energies, 3 runs (24 atoms, 480 k-points, spin-polarised): from 1.7 min (bands at 48 k-points) to 3.3 min (bands at 39 k-points) on 16 vCPUs (Intel Xeon), summing to 7.2 min.", "r²SCAN single point with density of states (24 atoms, 90 k-points, 720-point k-mesh for the density of states, spin-polarised): 58 s on 16 vCPUs (Intel Xeon).", "r²SCAN+SOC single point with density of states (24 atoms, 90 k-points, 720-point k-mesh for the density of states): 15 min on 16 vCPUs (Intel Xeon).", "r²SCAN+SOC single point with band energies (24 atoms, 90 k-points, bands at 13 k-points): 2.9 min on 16 vCPUs (AMD EPYC).", "Together these used 23 vCPU-hours."]}}